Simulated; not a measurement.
{"film": "amorphous InGaZnO₄ (cooled at 270 K/ps)", "defect": "one added F", "series": "Added F atoms in amorphous InGaZnO₄ (cooled at 270 K/ps), from site to site", "method": "Plane-wave PAW DFT in our DFT code, at the one k-point (¼, ¼, ¼) and at the film's own fixed lattice. r²SCAN found the structures, with the middle of a smooth cutoff at 330 eV in the searches and then at 540 eV. HSE06, DD-PBE0 and HISS are single points at those structures, at 510 eV. DD-PBE0 has 1/ε∞ = 0.279 of exact exchange, by the film's calculated ε∞, and HISS is a double range-separated hybrid. An even number of electrons was relaxed without spin, and then tested for a lower magnetic state in r²SCAN, but not in the hybrids. \"HSE06, relaxed\" is no single point, but has each structure converged again in HSE06. At each charge DFT relaxed starting structures about the site. Where a first round of those gave a form of the wanted sort, with an even number of electrons, a learned potential proposed more. The lowest form of that sort was taken, which needn't be the lowest in the cell. Where hops were searched, it then settled, step by step, into any lower minimum that it reaches with its charge kept, either over less than 0.2 eV or, if that minimum is no hop away, by a way no higher than its lowest hop. The film wasn't annealed about it. Only the ion F⁻ was searched, between the film's atoms or in the place of an O that it pushes out. The first starts lay within about 3.5 Å of the chosen O, and were followed wherever they relaxed to. A formation energy has the Fermi level at the same method's conduction edge, counts F from ½F₂ at rest, and has Kumagai and Oba's correction for a charge's images. The edges are from a 2×2×2 mesh through Γ. Electrons that spread over more than a quarter of the atoms are the band's, and give no value. Atoms' charges and spins, lengths and harmonic wavenumbers are r²SCAN's, the last with all but the defect's own atoms held. A free energy adds the ideal gases, those atoms' modes and an O₂'s spin states, less the chosen O's three modes for each O of the film that those atoms include or replace, and no other change in the film's vibrations or edges. To see whether the glass itself had relaxed, each of r²SCAN's forms was undone and relaxed, which can miss a gain. A form one hop away wasn't, and may include one. It's the end of a hop that was recorded, and others may end lower. In, Ga and Zn count as bonded to O, F or N within 2.65, 2.35 and 2.5 Å, and to Cl within 0.35 more. Two anions are bonded within 2.1 Å, or 2.3 with Cl. A metal's count of O leaves out an added O₂. Its bond to O is broken or made if it passes that length by 0.15 Å on both sides. Coordinates are in Å from the middle of the defect's anions, or from the O that has most of a lone hole, as are a form's distances to the chosen site and to other forms. The film's change leaves out any atom that is added or taken out, with its bonds.", "film's_making": "The film is modelled by 8 cubic, periodic and stoichiometric cells of 168 atoms, with no surface and no hydrogen of their own. A learned potential cooled each from a melt, at 270 K/ps from 1,900 to 700 K, at no pressure. r²SCAN relaxed the cells to zero pressure, though a cube keeps a shear stress of about 1 GPa, and aged them: it put a vacancy (neutral, and +2) or a proton at each O, or a hydride beside each metal atom, relaxed, undid that and relaxed again, and kept any form that was over 0.04 eV lower with no O–O or metal–metal bond. A wider search can still find lower ones. A sputtered or ALD film isn't made so, and its structure may differ.", "known_errors": "At 30 sites of ten such defects in three compositions, r²SCAN's search was repeated with up to twice the starts and other random shakes. Of their 55 forms, 51 kept their energy within 0.05 eV. The other four differed by 0.3 to 0.5 eV (20 to 35% of r²SCAN's mean gap), two each way, so a search can miss a lower form. In cells four times as large, relaxed again in r²SCAN at the lower cutoff and with no new search, 55 formation energies moved by 0.13 eV, and 39 levels by 0.12 (root mean squares; both about 9% of that gap). Those of charged added O, of two holes and of two trapped electrons moved by up to 0.5. At the same structures, 16 r²SCAN levels differed in VASP by 0.04 eV, and 47 formation energies by 0.08 (root mean squares; 3 and 6% of that gap).", "lab_check": "No energy or level of this defect in an amorphous film was compared with a measurement, so those and their trends with composition are unchecked. In crystals, the enthalpies of making ZnF₂ and GaF₃ from their metals' oxides and F₂, with O₂ given off, were compared with measured ones, at 298 K and with r²SCAN's harmonic modes. HSE06's were 2.5% off (0.05 eV for each F; a root mean square), within our bar of 0.2 eV, r²SCAN's and DD-PBE0's 3%, and HISS's 6%. HSE06's gap of amorphous InGaZnO₄ is 21% under measured ones, and DD-PBE0's and HISS's are 8 to 9% over.", "cell": {"atoms": "In24 Ga24 Zn24 O96", "side_Å": 12.9, "film's_density_g/cm³": 5.75}, "site": "cell 7, site 73, an O that was chosen at random, apart from its cell's others", "cell's_gap_eV": {"r²SCAN": 1.48, "HSE06": 2.6, "DD-PBE0": 3.58, "HISS": 3.5, "HSE06, relaxed": 2.66}, "calculated_static_permittivity_in_the_correction": 12.3, "charges": [{"charge": "−1", "starting_structures": "54", "it_is": "a fluoride ion", "its_anions": [{"atom": "F", "its_metals_(and_how_many_O_each_has)": "Ga at 1.97 Å (4 O), In at 2.18 Å (5 O)", "Bader_charge_e": -0.81}], "from_the_chosen_site_Å": 8.09, "film's_change": {"furthest_move": "Ga by 0.23 Å"}, "atoms_within_3.5_Å_xyz": "F 0.00 0.00 0.00; Ga -1.04 -1.50 -0.74; In 0.82 0.63 1.92; O -2.55 -0.58 -0.27; O -1.15 1.39 2.00; Ga -2.44 0.95 0.68; O 0.26 -2.73 -0.23; O 2.60 -0.02 0.95; O -0.37 -1.27 -2.44; O 1.32 2.44 0.89; O 0.68 -1.38 2.51; In 1.93 -2.12 0.97; Zn 2.72 1.51 -0.43; O -1.99 2.46 -0.28; Zn -0.52 3.03 0.82; O 2.34 0.70 -2.17", "its_own_atoms'_wavenumbers_cm⁻¹": [423, 234, 216], "formation_energy_eV": {"r²SCAN": -3.33, "HSE06": -3.29, "DD-PBE0": -3.75, "HISS": -3.93, "HSE06, relaxed": -3.32}, "of_which_the_images'_correction_in_r²SCAN_eV": 0.12, "to_add_for_a_free_energy_eV": {"against": "1 bar of F₂", "100 °C": 0.33, "250 °C": 0.45}}], "notes": ["At charge −1, this is the form into which it settled while its hops were searched, 0.03 eV under the first search's lowest in r²SCAN."], "note_on_the_runs": "A run of rough relaxations has up to four, with the time of all and the steps of the longest.", "run_times": ["rough r²SCAN relaxations of a search, in our DFT code, 17 runs (168 to 169 atoms): 87 to 686 s each on 4 vCPUs (AMD EPYC, Intel Xeon).", "relaxations with a learned potential, and not DFT (169 atoms): 7 s on one shared H100.", "r²SCAN relaxation and single point, in our DFT code, 2 runs (169 atoms): 194 to 352 s each on 8 vCPUs (AMD EPYC, Intel Xeon).", "single points in HSE06, DD-PBE0, HISS, with the search for lower states, in our DFT code (169 atoms): 56 s on one H100.", "HSE06 relaxation and single point, in our DFT code, 2 runs (169 atoms): 23 to 32 s each on one H100.", "r²SCAN force constants by finite differences, in our DFT code, 3 runs (168 to 169 atoms): 166 to 376 s each on 8 vCPUs (AMD EPYC, Intel Xeon).", "the molecule F₂ in each method, with its modes, in our DFT code (2 atoms): 166 s on 8 vCPUs (AMD EPYC).", "single points in HSE06, DD-PBE0, HISS, with the search for lower states, in our DFT code (169 atoms): 1,882 s on 16 vCPUs (Intel Xeon).", "rough r²SCAN relaxations of a search, in our DFT code (168 atoms): 44 s on 8 vCPUs (AMD EPYC).", "r²SCAN relaxation and single point, in our DFT code (168 atoms): 13 s on one H200.", "single points in HSE06, DD-PBE0, HISS, with the search for lower states, in our DFT code (168 atoms): 37 s on one H200.", "HSE06 relaxation and single point, in our DFT code (168 atoms): 21 s on one H200.", "single points in r²SCAN, HSE06, DD-PBE0, HISS, with the search for lower states, in our DFT code (168 atoms): 123 s on one H200.", "single points in HSE06, with the search for lower states, in our DFT code (168 atoms): 37 s on one H200."]}